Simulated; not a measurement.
{"formula": "Cs6Bi4O9", "space_group": "P-1", "property": "Bader charges", "method": {"name": "r²SCAN, with Bader's analysis of the density", "program": "our DFT code", "known_error": "In our tests on over 100 crystals, our DFT code's and VASP's mean charges of an element differed by 0.01 e in the median, and by about 0.3 e at most, in perchlorates, where our DFT code's match a calculation with all the electrons."}, "notes": ["Sites are numbered by element in the order of the structure's list, and are given only where an element's atoms differ by 0.05 e or more.", "A Bader charge is not an oxidation state: in a salt it's usually smaller, and in an alloy it also counts how the atoms share the space.", "Our own script averages the atoms' charges, and gives any maximum of the density on a bond between two like atoms of a non-metal or metalloid to those atoms.", "The values leave out spin–orbit coupling."], "structure": {"cell": {"a": 8.192, "b": 9.98, "c": 12.359, "alpha": 104.21, "beta": 94.29, "gamma": 91.57}, "sites": [["Cs", "2i", 0.0607, 0.2626, 0.2592], ["Cs", "2i", 0.1204, 0.0509, 0.6384], ["Cs", "2i", 0.121, 0.8636, 0.0567], ["Cs", "2i", 0.3481, 0.3554, 0.5523], ["Cs", "2i", 0.3846, 0.5411, 0.1354], ["Cs", "2i", 0.4331, 0.7487, 0.7531], ["Bi", "2i", 0.1107, 0.4334, 0.8547], ["Bi", "2i", 0.1674, 0.6675, 0.4127], ["Bi", "2i", 0.3615, 0.1408, 0.9297], ["Bi", "2i", 0.3884, 0.9589, 0.3686], ["O", "2i", 0.0574, 0.431, 0.686], ["O", "2i", 0.2093, 0.7745, 0.2918], ["O", "2i", 0.2036, 0.9776, 0.8574], ["O", "2i", 0.2096, 0.0943, 0.4046], ["O", "2i", 0.2446, 0.2209, 0.0683], ["O", "2i", 0.269, 0.5992, 0.8927], ["O", "2i", 0.2875, 0.2806, 0.8284], ["O", "2i", 0.3153, 0.5088, 0.364], ["O", "2i", 0.4022, 0.8775, 0.5094]], "relaxed_in": "r²SCAN", "starting_structure": "a measured one from the Crystallography Open Database"}, "values": {"mean_charges_e": {"Cs": 0.83, "Bi": 1.61, "O": -1.27}, "charges_of_unlike_sites_e": {"Bi1": 1.62, "Bi2": 1.64, "Bi3": 1.54, "Bi4": 1.64}, "mean_basin_volumes_Å3": {"Cs": 35.6, "Bi": 27.5, "O": 18.2}}, "ground_state": {"method": "r²SCAN", "program": "our DFT code", "energy_above_hull_meV_per_atom": 9, "magnetic_order": "none"}, "notes_on_the_results": {"notes": ["The remaining notes are on the crystal's structure and ground state.", "Without spin–orbit coupling, a wide gap in r²SCAN of an oxide of Bi is typically within about 10% of the measured edge of absorption."]}, "run_times": {"this_property": ["Our DFT code, r²SCAN single point with Bader charges (38 atoms, 48 k-points): 48 s on 16 vCPUs (AMD EPYC)."]}}